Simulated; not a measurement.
{"formula": "CaLa5Sn3", "space_group": "P6_3/mcm", "property": "relaxed structure and formation energy", "method": {"name": "r²SCAN", "program": "dft", "known_error": "On alloys and other crystals with few anions or none in our tests, it missed measured formation enthalpies by 0.05 eV per atom and volumes by 1.5% on average. Its competing phases and elements may have used any of our builds. Put on one zero, their energies agreed within 0.13 meV per atom in nine of ten, but about one magnetic run in fifty ended in another state."}, "notes": ["A learned potential took the relaxation's first steps, and DFT finished it. No distortion of lower symmetry was looked for, except any that an order of spins or orbitals brings, so the crystal may be unstable against one.", "The values with spin–orbit coupling rest on a further run, with no atom moved and the spins started along c. All the others leave it out.", "The hull is built from a list of measured and predicted phases of these elements, in the same method. Most of those were relaxed by a learned potential and then loosely by DFT, which in a few left the potential's cell as it was.", "The states at the Fermi level are averaged over about 0.1 eV.", "A label such as La1 counts that element's sites, in the structure's order.", "The formation energy is relative to fcc Ca, double hcp La and grey Sn.", "Our list of phases has no other structure of this formula, so none was compared.", "r²SCAN puts grey tin, the reference for Sn, about 0.1 eV per atom too far below white tin, the metal (against the real difference in Mehl et al., arXiv:2010.07168). So a metal's formation energy can be about 0.1 eV too high for each Sn atom, as our fit to measured intermetallics also finds, with a wide scatter. That changes its energy above the hull only where elemental Sn is a competing phase.", "r²SCAN can give a metal moments that are too large, or that the real one lacks, and can choose the wrong order."], "structure": {"cell": {"a": 9.821, "c": 6.953}, "sites": [["Ca", "2b", 0, 0, 0], ["La", "4d", "1/3", "2/3", 0], ["La", "6g", 0.3331, 0, 0.25], ["Sn", "6g", 0.6679, 0, 0.25]], "relaxed_in": "r²SCAN", "before_relaxation": {"source": "a calculated one from the Alexandria database", "space_group": "P6_3/mcm", "cell": {"a": 9.808, "c": 6.919}, "sites": [["Ca", "2b", 0, 0, 0], ["La", "4d", "1/3", "2/3", 0], ["La", "6g", 0.3314, 0, 0.25], ["Sn", "6g", 0.6648, 0, 0.25]]}}, "values": {"formation_energy_eV_per_atom": -0.733, "energy_above_hull_meV_per_atom": 16, "cohesive_energy_eV_per_atom": 4.23, "band_gap_eV": 0.0, "states_at_fermi_level_per_eV_per_atom": 0.56, "unenhanced_sommerfeld_coefficient_mJ_per_K2_per_mol_of_atoms": 1.32, "density_g_per_cm3": 6.24, "volume_Å3_per_atom": 32.26, "magnetic_order": "ferromagnetic", "kind_of_order_is_decided_in_this_method": true, "net_moment_μB_per_formula_unit": 3.44, "formation_energy_with_spin_orbit_eV_per_atom": -0.734, "band_gap_with_spin_orbit_eV": 0.0, "states_at_fermi_level_with_spin_orbit_per_eV_per_atom": 0.57, "dimensions_of_bonding": 3, "is_polar": false, "nearest_neighbours_Å": {"La–Sn": 3.27, "Ca–Ca": 3.48, "La–La": 3.48}, "neighbours": {"Ca": "2 Ca at 3.48 Å, 6 Sn at 3.70 Å and 6 La at 3.70 Å", "La1": "8 La (2 at 3.48 and 6 at 3.71 Å) and 6 Sn at 3.71 Å", "La2": "5 Sn (2 at 3.27, 1 at 3.29 and 2 at 3.48 Å), 2 Ca at 3.70 Å and 4 La at 3.71 Å", "Sn": "9 La at 3.27 to 3.71 Å and 2 Ca at 3.70 Å"}, "lowest_mixture_of_other_formulas": [{"formula": "La5Sn3", "space_group": "P6_3/mcm", "share_of_atoms": 0.444, "formation_energy_eV_per_atom": -0.832, "structure_is_from": "the Materials Project"}, {"formula": "CaLaSn", "space_group": "I4/mmm", "share_of_atoms": 0.333, "formation_energy_eV_per_atom": -0.766, "structure_is_by_analogy": true}, {"formula": "La3Sn", "space_group": "Pm-3m", "share_of_atoms": 0.222, "formation_energy_eV_per_atom": -0.556, "structure_is_from": "the Materials Project"}], "energy_above_that_mixture_meV_per_atom": 16}, "notes_on_the_results": {"notes": ["The relaxed crystal is itself among the listed phases, one from Alexandria."]}, "run_times": {"relaxation_and_ground_state": ["The learned potential PET-MAD, first guess at the structure, which DFT may not use (18 atoms): 20 s on 4 vCPUs (AMD EPYC).", "r²SCAN single point, 12 runs: from 11 s (18 atoms, 80 k-points, light settings) to 3.0 min (18 atoms, 175 k-points, spin-polarised) on 4 vCPUs, summing to 13 min.", "r²SCAN single point, 4 runs (spin-polarised): from 28 s (18 atoms, 252 k-points) to 32 s (36 atoms, 48 k-points, light settings) on 16 vCPUs, summing to 2.0 min.", "r²SCAN single point, 3 runs (36 atoms, spin-polarised): from 4 s (40 k-points, light settings) to 7 s (126 k-points) on one H100 GPU, summing to 15 s.", "r²SCAN relaxation (18 atoms, 96 k-points, spin-polarised, 5 steps): 48 s on 16 vCPUs (Intel Xeon).", "r²SCAN single point with band energies (18 atoms, 252 k-points, bands at 68 k-points, spin-polarised): 4.7 min on 4 vCPUs (Intel Xeon 6975P-C).", "r²SCAN single point with density of states (18 atoms, 45 k-points, 360-point k-mesh for the density of states, spin-polarised): 3.7 min on 4 vCPUs (Intel Xeon Platinum 8259CL).", "r²SCAN+SOC single point with density of states (18 atoms, 45 k-points, 360-point k-mesh for the density of states): 6.3 min on 4 vCPUs (Intel Xeon 6975P-C).", "Together these used 2.6 vCPU-hours and 15 s of an H100."]}}